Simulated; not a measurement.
{"formula": "Cs2TlTiBr6", "space_group": "P-1", "property": "effective masses", "method": {"name": "r²SCAN+U+rVV10 without spin–orbit coupling or phonons, as the bare bands' conductivity masses, averaged over each edge's carriers at 300 K", "program": "The DFT code and BoltzTraP2 26.3.1"}, "notes": ["A carrier's mass is the harmonic mean over directions.", "The distance to the next band is the least at one k-point, among the states within 0.1 eV of the edge.", "A density-of-states mass is that of one band with both spins which would hold as many carriers.", "Spin–orbit coupling on its heavy atoms can change the masses markedly.", "The moments are held in their order, which a real crystal may have lost at 300 K. Another order, even of nearly the same energy, can halve or double a heavy mass.", "These masses can depend strongly on the U, and with the same U two codes differed by a quarter in one of our tests. Real carriers in such a crystal may hop as small polarons, which are left out.", "Coordinates of k are in the reciprocal axes of the conventional cell.", "The remaining notes are on the crystal's structure and ground state.", "In our tests on five chlorides and bromides, the gap in r²SCAN with a U was up to 1.5 eV too narrow.", "r²SCAN+U+rVV10 can choose the wrong magnetic order, or give one to a crystal that really has none.", "A U can give moments to a compound with one d electron that really has none, as it does the metal SrVO₃, and VO₂, whose ions really pair.", "With a U, an order of the d orbitals can distort a crystal far more than it really does."], "caution": "Some of these results are doubtful; see the notes after them.", "structure": {"cell": {"a": 7.775, "b": 7.833, "c": 7.921, "alpha": 63.24, "beta": 62.91, "gamma": 62.86}, "sites": [["Cs", "2i", 0.2475, 0.2527, 0.247], ["Tl", "1a", 0, 0, 0], ["Ti", "1h", 0.5, 0.5, 0.5], ["Br", "2i", 0.2235, 0.7215, 0.3241], ["Br", "2i", 0.2789, 0.6699, 0.7825], ["Br", "2i", 0.3259, 0.223, 0.7027]], "relaxed_in": "r²SCAN+U+rVV10 (U = 1.4 eV on Ti)", "starting_structure": "a calculated one from the Alexandria database"}, "values": {"electron_mass_mₑ": 3.5, "electron_masses_by_direction_mₑ": {"at 6° from a": 2.0, "at 4° from [1−1−1]": 3.6, "at 6° from [01−1]": 14}, "electron_density_of_states_mass_mₑ": 2.0, "effective_density_of_conduction_states_at_300_K_per_cm3": 7.4e+19, "conduction_bottom_at": "zone-boundary point k = (0, 0, 0.5)", "distance_to_the_next_conduction_band_of_its_spin_eV": 0.08, "distance_to_the_conduction_bottom_of_the_other_spin_eV": 0.68, "hole_mass_mₑ": 6.1, "hole_masses_by_direction_mₑ": {"at 16° from [10−1]": 4.6, "at 16° from a": 5.3, "at 9° from the normal to the ac plane": 12}, "hole_density_of_states_mass_mₑ": 2.9, "effective_density_of_valence_states_at_300_K_per_cm3": 1.3e+20, "valence_top_at": "zone-boundary point k = (0, 0.5, 0.5)", "distance_to_the_next_valence_band_of_its_spin_eV": 0.62, "distance_to_the_valence_top_of_the_other_spin_eV": 0.69}, "ground_state": {"method": "r²SCAN+U+rVV10", "program": "dft", "energy_above_hull_meV_per_atom": 28, "magnetic_order": "ferromagnetic", "kind_of_order_is_decided_in_this_method": false}, "notes_on_the_results": {"notes": ["The remaining notes are on the crystal's structure and ground state.", "The crystal's relaxation moved far from the starting structure.", "The crystal's relaxation began in space group Fm-3m with 10 atoms in the primitive cell, and didn't keep that symmetry.", "The magnetic order is undecided, since the lowest states are too close to rank with confidence. The spins lie 7.8 Å or more apart and hardly couple, so they would be paramagnetic at all but the lowest temperatures.", "The gap depends on the order: in r²SCAN+U+rVV10 and on the same k-points, another state, with opposed spins and no net moment, has a gap that is 0.11 eV wider."], "on_the_method": {"known_error": "We have no test on magnets or on bands as narrow as its electrons' and holes', whose masses depend strongly on the functional and the U, and whose real carriers often hop as small polarons."}}, "run_times": {"this_property": ["r²SCAN+U+rVV10 single point with band energies, 5 runs (10 atoms, 144 k-points, spin-polarised): from 25 s (bands at 76 k-points) to 82 s (bands at 290 k-points) on 16 vCPUs (Intel Xeon), summing to 4.6 min.", "BoltzTraP2, band interpolation and Boltzmann transport (10 atoms, 3 bands, 406 irreducible k-points): 5 s on 4 vCPUs (AMD EPYC).", "Together these used 74 vCPU-minutes."]}}